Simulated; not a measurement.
{"formula": "TiFeP", "space_group": "Pnma", "property": "dilute substitutional solute", "of": {"solute": "Ge"}, "method": {"name": "r²SCAN supercell, relaxed in a fixed cell and corrected for its strain", "program": "dft", "known_error": "In pure non-magnetic metals, plain r²SCAN missed 22 measured heats of solution by 0.13 eV on average and up to 0.5, 32 changes of volume by 0.6 Å³ and up to 3.8, with transition metals' the worst, and 18 bindings with a vacancy by 0.07 eV and up to 0.2, and all three heats at saturation were 0.3 to 0.7 eV too high; no compound was checked; no magnet was checked in this functional."}, "notes": ["One atom of Ge took the place of one of P or Ti or Fe in an antiferromagnetic supercell of 72 atoms that repeats every 9.4 Å, and the atoms were relaxed in the fixed cell. Each of three unlike sites was calculated.", "The remaining notes are on the crystal's structure and ground state.", "r²SCAN puts the magnetic metals Cr, Fe and Co too low in energy beside many of their compounds, so one that has been made can seem unstable, most of all where that element is among its competing phases.", "r²SCAN can give a metal moments that are too large, or that the real one lacks, and can choose the wrong order."], "values": {"replaces": "P", "heat_of_solution_from_its_element_eV": -0.82, "chemical_potential_of_the_replaced_atom_for_that_heat_from_its_element_eV": -2.33, "heat_of_solution_at_saturation_eV": 0.09, "change_of_volume_Å3_per_solute_atom": 5.1}, "structure": {"cell": {"a": 6.115, "b": 3.433, "c": 7.19}, "sites": [["Ti", "4c", 0.0344, 0.25, 0.1691], ["Fe", "4c", 0.1356, 0.25, 0.5634], ["P", "4c", 0.2604, 0.25, 0.8688]], "relaxed_in": "r²SCAN", "starting_structure": "a calculated one from the Materials Project"}, "ground_state": {"method": "r²SCAN", "program": "dft", "energy_above_hull_meV_per_atom": 16, "magnetic_order": "antiferromagnetic"}, "notes_on_the_results": {"notes": ["Its heat of solution on P is −0.82 eV, counted from Ge (space group Fd-3m), so dissolving it gives off heat. That is for the growth of the host that favours the solute most, with a chemical potential, counted from the element at 0 K, of −2.33 eV for P, in equilibrium with solid Ti₇P₄ from the Materials Project and solid TiFe₂ (structure by analogy). The heat would be 2.42 eV on Ti and 2.43 eV on Fe, in the growth that favours each. So those differences needn't be site preferences. The Ge prefers the site of P to that of Fe by 3.55 eV where the host is grown poorest in P, the site of P to that of Ti by 1.73 eV where it is poorest in Ti, and the site of P to that of Fe by 2.44 eV where it is poorest in Fe. At saturation the heat on P is 0.09 eV, with chemical potentials, counted from the elements at 0 K, of 0.00 eV for Ge and −1.42 eV for P, in equilibrium with solid TiFeGe from our own calculations. That heat depends on how stable solid TiFeGe really is, for which only a predicted structure was used. The higher the heat at saturation, the less dissolves.", "With the Ge on P, relaxing moves the nearest atoms: 4 Fe by 0.07 Å outwards on average; 5 Ti by 0.05 Å outwards on average. The Ge stays on the site, and as nearest neighbours has 4 Fe at 2.38 to 2.41 Å and 5 Ti at 2.56 to 2.61 Å. By the cell's stress and the host's bulk modulus, each atom of Ge would swell the crystal by 5.1 Å³, or 41% of a mean atom's volume. For the fixed cell's strain, 0.01 eV has been taken off its energy there. The Ge itself has next to no moment. The cell has a net moment of 0.27 μB.", "On Ti the Ge would change the volume by +5.4 Å³, and has 6 Fe at 2.58 to 3.07 Å, 5 P at 2.58 to 2.74 Å and 2 Ti at 2.84 Å. On Fe it would change the volume by +4.5 Å³, and has 2 Fe at 2.47 Å, 4 P at 2.48 to 2.52 Å and 5 Ti at 2.68 to 2.92 Å.", "No site between the atoms was calculated. Each cell was relaxed again after the Ge had been pushed 0.3 Å off its place, so that no symmetry could hold it. That gained no more than 0.02 eV. A lower form may still have been missed. Zero-point motion and the entropy of vibrations are left out.", "The remaining notes are on the crystal's structure and ground state.", "The crystal lies 16 meV per atom above another structure of this formula, one from the Materials Project in space group P-62m."]}, "run_times": {"this_property": ["Choice of a supercell: 2 s on 16 vCPUs (AMD EPYC).", "r²SCAN single point, 6 runs (spin-polarised): from 30 s (12 atoms, 900 k-points) to 10 min (72 atoms, 150 k-points) on 16 vCPUs (AMD EPYC), summing to 26 min.", "r²SCAN relaxation in a fixed cell, 9 runs (72 atoms, 3×3×3 k-mesh, spin-polarised): from 2.8 min (4 steps) to 5.0 min (6 steps) on 16 vCPUs (AMD EPYC), summing to 32 min.", "Together these used 16 vCPU-hours.", "Its runs, timed or not, include those on the perfect crystal, but not any shared ones behind its elements' energies and its competing phases."]}}